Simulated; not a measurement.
{"film": "amorphous In–Zn oxide (In:Zn = 1:2)", "defect": "one H in an oxygen vacancy", "method": "Plane-wave PAW DFT in VASP 6.6.1, with the potentials In_d, Ga_d_GW, Zn, O and H, at 450 eV, in a periodic amorphous cell of about 72 metal atoms, made self-consistent at the one k-point (¼, ¼, ¼). Each run begins with a rough one in PBEsol, which in a charged cell gives a BRMIX warning, as it starts from neutral atoms. Every run is a single point at a structure that r²SCAN relaxed in our DFT code, in a cell that a learned potential had quenched. A defect's structure is a minimum from a search about one site. It needn't be the lowest there, nor its charge the stable one. The cell has one defect for about 100 O, and a uniform background cancels any charge. Its O are matched to the perfect film's by the least movement, which also names any vacant site, and a distance from the defect is from the nearest of that site and its H. r²SCAN and LAK are meta-GGAs, and HSE06 is a screened hybrid. A hyperfine coupling, as ESR or ENDOR sees it, is between the cell's one unpaired electron and a nucleus, with the atoms at rest, scalar relativity and no spin–orbit coupling. It has an isotropic (Fermi contact) part and a dipolar one, and its principal values include both. The core's polarisation is included for O, and left out for the metals. The nuclear g-factors are 5.586 for ¹H, −0.758 for ¹⁷O, 1.231 for ¹¹⁵In, 1.344 for ⁶⁹Ga and 0.350 for ⁶⁷Zn, from PySCF's table. An atom's spin is that within its own sphere, so the atoms' spins add up to less than one, and H's small sphere holds only about 37% of a neutral H atom's. The spread is the share of the atoms over which the spin lies, by the participation ratio of their spins' sizes. The pattern's standard deviation is that in field of all the ESR lines together, resolved splittings included, from the couplings of all the cell's In, Ga and H, taken as those isotopes, over all directions, at a g of 2 and in a much greater field. It isn't one line's width, and where one nucleus gives most of it, ESR may see separate lines. In, Ga and Zn count as bonded to O within 2.65, 2.35 and 2.5 Å, and to H within 2.45, 2.2 and 2.25, and H to O within 1.3.", "film's_making": "The film is modelled by 7 cubic, periodic and stoichiometric cells of 156 atoms, with no surface and no hydrogen of their own. A learned potential cooled each from a melt, at 10 K/ps from 1,900 to 700 K, at no pressure. 1 more of this film's cells was dropped for beginning to crystallise. r²SCAN relaxed the cells to zero pressure, though a cube keeps a shear stress of about 1 GPa, and aged them: it put a vacancy (neutral, and +2) or a proton at each O, or a hydride beside each metal atom, relaxed, undid that and relaxed again, and kept any form that was over 0.04 eV lower with no O–O or metal–metal bond. A wider search can still find lower ones. A sputtered or ALD film isn't made so, and its structure may differ.", "known_errors": "Such a form is almost never the stable one, and many sites have none. Of about 2,100, 99% lay over the mean of the two neighbouring charges in HSE06, and a neutral H atom by 1.7 to 3.2 eV. In eight small radicals in r²SCAN, each element's largest principal values were on average within 3% of those of PySCF with all electrons. In another, whose spin lies in a p orbital of O, r²SCAN's isotropic part there was 50% too large, and HSE06's 4%. At a Zn with spin in its d shell, the core's term that is left out can exceed the isotropic coupling. In six defects' cells in r²SCAN, four k-points moved the largest isotropic coupling by at most 3%, though in three the gap closed, so a larger cell, which wasn't tried, might not hold the electron so. LAK's and HSE06's values are at r²SCAN's structure, and would differ at their own. No second code has repeated a film.", "lab_check": "Against the largest principal values at ten nuclei, of interstitial Zn in ZnSe, H in CaF₂, muonium in MgO and the radicals ZnH, GaO and InO, HSE06's median miss was 5%, with eight within 30%, which passes our bars of 15% and three quarters. r²SCAN's was 5%, and LAK's 6%. But the only Ga and In among them, in GaO and InO, were 46 and 68% too small in HSE06, 30 and 44% in r²SCAN, and 10 and 12% in LAK. We found no measured coupling of a vacancy, or in a film.", "series": "Hyperfine couplings: single H atoms in oxygen vacancies in amorphous In–Zn oxide (In:Zn = 1:2)", "cell": {"name": "cell 7, site 140, from a later search", "atoms_with_no_defect": "In24 Zn48 O84", "side_Å": 12.44, "film's_density_g/cm³": 6.17}, "charge": "0", "hydrogen_is": "H on metal", "metals_about_the_vacant_site_in_the_perfect_film": "InZn3", "atoms_within_4_Å_of_the_defect_or_described_below,_by_their_numbers_in_this_cell,_xyz_in_Å": "the vacant site: -1.16 0.23 0.15; H 155: 0.00 0.00 0.00; Zn 59: 0.87 0.55 1.27; Zn 66: 0.83 -1.27 -0.87; Zn 44: -1.73 0.24 -1.80; Zn 60: -3.42 -0.07 0.20; In 20: -1.54 2.56 0.65; O 74: -0.60 1.39 2.30; O 99: -0.63 -1.37 -2.15; In 2: 1.48 1.79 -1.45; O 129: -3.39 1.63 1.06; O 124: 1.11 -2.58 0.51; O 109: 2.40 1.50 0.44; O 77: 1.89 -0.24 -2.22; O 104: -0.53 1.69 -2.33; O 132: 0.30 3.11 -0.23; O 144: 1.81 -0.50 2.57; Zn 55: -1.49 0.05 3.33; O 101: -1.84 -1.70 2.64; In 6: -0.68 -3.11 1.49; O 112: -3.20 -0.54 -2.84; O 75: -4.33 -1.60 0.76; O 82: -2.48 3.56 -0.88; Zn 58: 0.66 -0.95 -3.65", "about_this_form": ["In r²SCAN this form's highest filled level lies over the conduction edge or within 0.3 eV of it, so in a larger cell the band may take its electrons.", "The perfect film here is a lower form of the cell, to which the search for this defect led."], "electrons": "one more than O²⁻, OH⁻, H⁻ and H₂ need", "spin's_spread": {"r²SCAN": 0.055, "LAK": 0.051, "HSE06": 0.046}, "atom_with_the_most_spin_in_its_sphere": {"r²SCAN": "Zn 60", "LAK": "Zn 60", "HSE06": "Zn 60"}, "nuclei,_which_are_any_H_and_the_atoms_with_the_most_spin_or_contact_density": [{"nucleus": "¹H of atom 155", "neighbours_(and_how_many_O_each_metal_has)": "Zn at 1.63 Å (3 O), Zn at 1.75 Å (3 O); nearest O at 2.62 and 2.75 Å", "spin_in_s,_p_and_d": {"r²SCAN": "0.008 0.001 0.000", "LAK": "0.007 0.001 0.000", "HSE06": "0.006 0.001 0.000"}, "isotropic_coupling_MHz": {"r²SCAN": 31.2, "LAK": 28.0, "HSE06": 25.1}, "principal_values_MHz": {"r²SCAN": [27.9, 28.3, 37.5], "LAK": [24.5, 24.9, 34.5], "HSE06": [21.2, 21.6, 32.4]}}, {"nucleus": "⁶⁷Zn of atom 60", "neighbours": "O at 1.87 and 1.90 Å; nearest metal Zn at 2.64 Å", "from_the_defect_Å": 2.28, "in_the_perfect_film": "O at 1.87, 1.95 and 1.96 Å; nearest metal Zn at 2.92 Å", "moved_from_there_Å": 0.77, "spin_in_s,_p_and_d": {"r²SCAN": "0.065 0.056 0.015", "LAK": "0.069 0.061 0.013", "HSE06": "0.073 0.058 0.015"}, "isotropic_coupling_MHz": {"r²SCAN": 299, "LAK": 303, "HSE06": 321}, "principal_values_MHz": {"r²SCAN": [287, 294, 317], "LAK": [289, 296, 322], "HSE06": [308, 315, 341]}}, {"nucleus": "⁶⁷Zn of atom 44", "neighbours": "O at 1.95, 1.96 and 1.98 Å; nearest metal Zn at 2.64 Å", "from_the_defect_Å": 2.03, "in_the_perfect_film": "O at 1.96, 1.96, 1.98 and 1.99 Å; nearest metal In at 3.03 Å", "moved_from_there_Å": 0.39, "spin_in_s,_p_and_d": {"r²SCAN": "0.048 0.049 0.012", "LAK": "0.051 0.054 0.010", "HSE06": "0.053 0.053 0.011"}, "isotropic_coupling_MHz": {"r²SCAN": 217, "LAK": 217, "HSE06": 232}, "principal_values_MHz": {"r²SCAN": [205, 210, 237], "LAK": [205, 209, 239], "HSE06": [220, 224, 253]}}, {"nucleus": "¹⁷O of atom 129", "neighbours_(and_how_many_O_each_metal_has)": "Zn at 1.90 Å (2 O), Zn at 2.00 Å (4 O), Zn at 2.07 Å (4 O), In at 2.12 Å (5 O)", "from_the_defect_Å": 2.78, "in_the_perfect_film": "Zn at 1.96 Å (3 O), Zn at 1.98 Å (4 O), Zn at 2.00 Å (4 O), In at 2.17 Å (6 O)", "moved_from_there_Å": 0.05, "spin_in_s,_p_and_d": {"r²SCAN": "0.008 0.071 0.000", "LAK": "0.008 0.077 0.000", "HSE06": "0.009 0.070 0.000"}, "isotropic_coupling_MHz": {"r²SCAN": -71, "LAK": -74, "HSE06": -77}, "principal_values_MHz": {"r²SCAN": [-57, -58, -99], "LAK": [-60, -60, -101], "HSE06": [-62, -63, -105]}}, {"nucleus": "¹⁷O of atom 112", "neighbours_(and_how_many_O_each_metal_has)": "Zn at 1.89 Å (4 O), Zn at 1.96 Å (3 O), Zn at 1.99 Å (4 O), In at 2.44 Å (6 O)", "from_the_defect_Å": 3.7, "in_the_perfect_film": "Zn at 1.91 Å (4 O), Zn at 1.99 Å (4 O), Zn at 2.04 Å (4 O), In at 2.38 Å (6 O)", "moved_from_there_Å": 0.22, "spin_in_s,_p_and_d": {"r²SCAN": "0.008 0.073 0.000", "LAK": "0.008 0.076 0.000", "HSE06": "0.008 0.070 0.000"}, "isotropic_coupling_MHz": {"r²SCAN": -67.2, "LAK": -70.1, "HSE06": -66.9}, "principal_values_MHz": {"r²SCAN": [-52.9, -53.1, -95.7], "LAK": [-56.4, -56.6, -97.3], "HSE06": [-52.8, -53.1, -94.8]}}, {"nucleus": "⁶⁷Zn of atom 59", "neighbours": "O at 1.92, 1.98 and 1.99 Å; H at 1.63 Å; nearest metal Zn at 2.71 Å", "from_the_defect_Å": 1.63, "in_the_perfect_film": "O at 1.97, 1.98, 1.99 and 2.05 Å; nearest metal Zn at 2.81 Å", "moved_from_there_Å": 0.37, "spin_in_s,_p_and_d": {"r²SCAN": "0.003 0.005 0.002", "LAK": "0.003 0.006 0.002", "HSE06": "0.003 0.005 0.001"}, "isotropic_coupling_MHz": {"r²SCAN": 14.3, "LAK": 13.9, "HSE06": 13.8}, "principal_values_MHz": {"r²SCAN": [12.9, 13.3, 16.7], "LAK": [12.6, 12.9, 16.2], "HSE06": [12.6, 12.8, 16.0]}}, {"nucleus": "¹¹⁵In of atom 20", "neighbours": "O at 2.06, 2.10, 2.12, 2.18 and 2.23 Å; nearest metal Zn at 3.11 Å", "from_the_defect_Å": 2.41, "in_the_perfect_film": "O at 2.06, 2.17, 2.20, 2.22, 2.24 and 2.30 Å; nearest metal Zn at 2.93 Å", "moved_from_there_Å": 0.2, "spin_in_s,_p_and_d": {"r²SCAN": "0.001 0.000 0.002", "LAK": "0.000 -0.001 0.002", "HSE06": "0.002 0.001 0.002"}, "isotropic_coupling_MHz": {"r²SCAN": 28.7, "LAK": -5.9, "HSE06": 42.9}, "principal_values_MHz": {"r²SCAN": [24.5, 25.9, 35.6], "LAK": [1.6, -8.6, -10.8], "HSE06": [37.6, 39.0, 52.1]}}], "ESR_pattern's_standard_deviation_mT": {"whole": {"r²SCAN": 8.3, "LAK": 5.0, "HSE06": 6.7}, "without_the_nucleus_that_adds_most": {"r²SCAN": 7.4, "LAK": 4.2, "HSE06": 5.0}}, "run_times": ["r²SCAN single point with spin, and hyperfine couplings, in VASP (156 atoms): 1,595 s on 16 vCPUs (AMD EPYC).", "LAK single point with spin, and hyperfine couplings, in VASP (156 atoms): 2,541 s on 16 vCPUs (AMD EPYC).", "HSE06 single point with spin, and hyperfine couplings, in VASP (156 atoms): 2,247 s on 32 vCPUs (Intel Xeon)."]}